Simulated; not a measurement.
{"formula": "CaCoTeO6", "space_group": "Cc", "property": "band gap and magnetic moments under pressure", "method": {"name": "r²SCAN+U (U = 2.3 eV on Co), from cells of slightly less and more volume with the shape and atoms relaxed, at 0 K", "program": "dft", "known_error": "In our tests of r²SCAN on nine mostly stiff crystals without moments, the gap's dE/d ln V was on average 1.0 eV from the measured one and its dE/dP 7 meV per GPa, though a soft crystal's error per GPa can be many times that, and those tests say nothing of a magnet's slopes."}, "notes": ["The slopes leave out spin–orbit coupling, which can change them.", "The remaining notes are on the crystal's structure and ground state.", "The crystal's structure is within 0.1 Å of space group P-31c.", "In our tests on oxides, the gap in r²SCAN with a U missed measured ones by 0.5 eV on average, and was about as often too wide as too narrow.", "r²SCAN+U can choose the wrong magnetic order, or give one to a crystal that really has none.", "With a U, an order of the d orbitals can distort a crystal far more than it really does."], "caution": "The crystal's structure or ground state is in some doubt; see the notes after the results.", "structure": {"cell": {"a": 4.982, "b": 8.687, "c": 10.159, "beta": 90.33}, "sites": [["Ca", "4a", 0, 0.0019, 0], ["Co", "4a", 0.0031, 0.3351, 0.75], ["Te", "4a", 0.4964, 0.1656, 0.75], ["O", "4a", 0.1223, 0.4924, 0.6456], ["O", "4a", 0.1791, 0.1863, 0.6444], ["O", "4a", 0.187, 0.1859, 0.1463], ["O", "4a", 0.3012, 0.3158, 0.8546], ["O", "4a", 0.3172, 0.3121, 0.3536], ["O", "4a", 0.3703, 0.0018, 0.3558]], "relaxed_in": "r²SCAN+U (U = 2.3 eV on Co)", "starting_structure": "a calculated one from the Alexandria database"}, "values": {"gap_slope_with_pressure_meV_per_GPa": -12.8, "gap_slope_with_log_volume_eV": 1.38, "least_direct_gap_slope_with_log_volume_eV": 1.15, "log_moment_slope_with_log_volume": 0.63, "hydrostatic_bulk_modulus_GPa": 108}, "ground_state": {"method": "r²SCAN+U", "program": "dft", "energy_above_hull_meV_per_atom": 7, "band_gap_eV": 1.7, "band_gap_with_spin_orbit_eV": 1.69, "magnetic_order": "ferromagnetic", "kind_of_order_is_decided_in_this_method": false}, "notes_on_the_results": {"notes": ["With 2% less and more volume (steps of 0.02 in ln V), and the shape and atoms relaxed, in the same magnetic order, the pressure changes by +2.27 and −2.06 GPa, which is a bulk modulus of 108 GPa. Each 1% of volume changes a by 0.18%, b by 0.17% and c by 0.64%, and the angles too.", "The r²SCAN+U gap changes by −28 meV when squeezed and by +28 meV when stretched, so dE/d ln V is 1.38 eV and dE/dP is −12.8 meV per GPa.", "The least direct gap changes by −23 meV when squeezed and by +23 meV when stretched, so its dE/d ln V is 1.15 eV and its dE/dP is −10.6 meV per GPa.", "The integral of the spin density's size, which is 0.15 μB per atom, changes by −1.22% when squeezed and by +1.31% when stretched, so d ln m/d ln V is 0.63. The net moment doesn't change.", "The remaining notes are on the crystal's structure and ground state.", "The crystal's relaxation began in space group P-31c with 18 atoms in the primitive cell, and didn't keep that symmetry.", "The magnetic order is undecided, since the lowest states are too close to rank with confidence.", "The gap depends on the order: in r²SCAN+U and on the same k-points, another state, with opposed spins and no net moment, has a gap that is 0.07 eV wider."]}, "run_times": {"this_property": ["r²SCAN+U relaxation in a fixed cell, 7 runs (18 atoms, 180 k-points, spin-polarised): from 32 s (1 step) to 2.0 min (8 steps) on 16 vCPUs (AMD EPYC), summing to 9.3 min.", "r²SCAN+U single point with band energies, 3 runs (18 atoms, 180 k-points, bands at 56 k-points, spin-polarised): 39 to 41 s each on 16 vCPUs (AMD EPYC), summing to 2.0 min.", "Together these used 3.0 vCPU-hours."]}}